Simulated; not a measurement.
{"formula": "HfMnPt6", "space_group": "P4/mmm", "property": "magnetocrystalline anisotropy and orbital moments", "method": {"name": "r²SCAN with spin–orbit coupling, in the projected form, by second variation, summed by tetrahedra", "program": "dft", "known_error": "On 20 ferromagnetic metals in our tests, given their measured structures and orders, it had the measured easy direction for 16 and the anisotropy constant within a factor of two for 10, but another order can reverse its sign. r²SCAN has no unique form for spins that can tilt. On 60 random magnets with small cells, in the DFT code but with smearing, older PAW data and coarser k-meshes, the spin–orbit part in its multicollinear form, which we trust less, differed from the projected form's by a median of 21%, and had the other sign for 6. In the projected form, second variation came within 10% of self-consistent runs for 56 of the 58 of those that had both."}, "notes": ["With so heavy an element, second variation can be a third off a self-consistent result.", "The anisotropy is for 0 K, and includes the dipolar energy. We haven't tested the orbital moments against measurements.", "An element's sites are numbered as they come in the structure.", "The remaining notes are on the crystal's structure and ground state.", "r²SCAN can give a metal moments that are too large, or that the real one lacks, and can choose the wrong order."], "values": {"anisotropy_constant_MJ_per_m3": -1.69, "anisotropy_energy_meV_per_magnetic_atom": -1.3, "easy_plane_at_right_angles_to": "c", "direction_is_clear_of_the_k_point_error": true, "field_that_turns_it_out_of_the_plane_T": 9.3, "spin_magnetisation_T": 0.46, "orbital_moments_μB": {"spins along c": {"Mn": 0.029, "Pt1": 0.011, "Pt2": 0.003, "Pt3": 0.02}, "spins along a": {"Mn": 0.027, "Pt1": 0.017, "Pt2": -0.003, "Pt3": 0.019}}}, "structure": {"cell": {"a": 3.968, "c": 7.897}, "sites": [["Hf", "1a", 0, 0, 0], ["Mn", "1b", 0, 0, 0.5], ["Pt", "1c", 0.5, 0.5, 0], ["Pt", "1d", 0.5, 0.5, 0.5], ["Pt", "4i", 0, 0.5, 0.2526]], "relaxed_in": "r²SCAN", "starting_structure": "a calculated one from the Alexandria database"}, "ground_state": {"method": "r²SCAN", "program": "dft", "energy_above_hull_meV_per_atom": 0, "magnetic_order": "ferromagnetic"}, "notes_on_the_results": {"notes": ["Spin–orbit coupling is added to the collinear state by second variation. In r²SCAN the spin moments within atomic spheres are Mn 4.19, Pt1 0.07, Pt2 0.15, Pt3 0.13 μB.", "The spins lie in the plane at right angles to c. Along c they cost 1.31 meV per magnetic atom more, so K = −1.69 MJ/m³, to within about 0.07 from the k-points and how they are summed.", "In meV per magnetic atom, the energy along a less that along c is made of −1.14 from spin–orbit coupling in second variation with smearing, −0.11 from removing the smearing and −0.06 from the dipolar fields between the atoms (without a sample's shape). Half the change in each element's spin–orbit energy is Hf +0.02, Mn +0.12, Pt −1.50. That splits what two elements cause together equally between them, and would add up to the first part if second order were exact.", "Orbital moments are means over a site's atoms, projected on orthogonalised (Löwdin) atomic orbitals, in second variation, and positive where parallel to the atom's spin.", "As a magnet it has no easy axis, and so no magnetic hardness.", "The dipolar part is summed over the spin density of the run without spin–orbit coupling. It leaves out each atom's field on itself, taking an atom to be all the points that lie nearest to it.", "In its projected form, r²SCAN sees the spin density only along the direction that is being tested, so a tilt of the spins away from that direction has no exchange field.", "The finest k-mesh has 11,664 points. The directions' energies are summed on it by tetrahedra, which have no smearing but converge more slowly with the k-mesh. The density, the spin and orbital moments and the elements' shares have a Gaussian smearing of 0.1 eV. The PAW data and the cutoff, of 627 eV, are the defaults of the DFT code."]}, "run_times": {"this_property": ["r²SCAN single point (8 atoms, 432 k-points, spin-polarised): 32 s on 4 vCPUs (Intel Xeon).", "NumPy and SciPy, dipolar sum over the spin density: 4 s on 4 vCPUs (Intel Xeon).", "r²SCAN single point with force-theorem magnetic anisotropy, continued from the converged state, 2 runs (8 atoms, 432 k-points, spin-polarised): 3.9 min (3,456-point k-mesh for the non-self-consistent bands) and 8.6 min (11,664-point k-mesh for the non-self-consistent bands) on 4 vCPUs (Intel Xeon).", "Together these used 52 vCPU-minutes."]}}